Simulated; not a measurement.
{"formula": "TmAsS", "space_group": "Pnma", "property": "plasma frequency and Fermi velocity", "method": {"name": "r²SCAN", "program": "Our DFT code and BoltzTraP2 26.3.1", "known_error": "In our tests on 28 metals, its plasma frequencies missed the measured ones by 13% in the median and were mostly too high, most of all in the magnets Fe and FeSn, at 1.7 and 2.6 times the measured."}, "notes": ["The remaining notes are on the crystal's structure and ground state.", "Tm is calculated as trivalent, with its 4f electrons held in the core, so their moment and levels are left out. Its PAW file is pslibrary's, regenerated with an added f projector that was set by agreement with VASP.", "Tm's empty 4f level may really lie below the conduction band, and narrow the gap."], "caution": "Some of these results are doubtful; see the notes after them.", "values": {"plasma_frequency_eV": null, "rms_fermi_velocity_1e5_m_per_s": null, "resistivity_times_mean_free_path_1e-16_ohm_m2": null}, "structure": {"cell": {"a": 16.728, "b": 3.768, "c": 3.791}, "sites": [["Tm", "4c", 0.1457, 0.25, 0.2365], ["As", "4c", 0.001, 0.25, 0.7227], ["S", "4c", 0.3127, 0.25, 0.2388]], "relaxed_in": "r²SCAN", "starting_structure": "a calculated one from the Materials Project"}, "ground_state": {"method": "r²SCAN", "program": "our DFT code", "energy_above_hull_meV_per_atom": 0, "magnetic_order_without_4f_moments": "none"}, "notes_on_the_results": {"notes": ["The sums over the Fermi surface are at 300 K, without spin–orbit coupling. The plasma frequency is Drude's, unscreened. All electrons are taken to have one mean free path λ, which isn't calculated. Correlations that make electrons heavier are left out. The figures below failed a check, so they are only a guide, and aren't given as values.", "The plasma frequency is 0.76 eV along b, 0.53 along c and 0.09 along a, with a root mean square of 0.54. The root-mean-square velocity is 5.40 × 10⁵ m/s. On their own k-mesh, these sums have 0.008 states per eV and atom at the Fermi level.", "The resistivity times λ is 565 × 10⁻¹⁶ Ω m² along b, 927 along c and 30000 along a, with a harmonic mean of 1000. A product of over 999 isn't given as a value, since it is only rough, and the k-mesh's noise can make it far too low.", "With under 0.02 states per eV and atom at the Fermi level the sums are unsure, since the k-meshes may miss or misjudge such small pockets of carriers. The valence and conduction bands overlap by next to nothing, if at all, so the number of carriers depends strongly on the temperature.", "These figures aren't quite converged: between the two densest k-meshes that were used, the lowest, the middle and the highest plasma frequency differ by 0.00, 0.04 and 0.03 eV, and their root mean square by 5%.", "A plasma frequency under 0.2 eV may be mostly the k-mesh's noise.", "These figures fail our check of the slopes at some points, where the interpolated ones are about 7% too shallow.", "The remaining notes are on the crystal's structure and ground state.", "Only estimates put some other structures of this formula higher, so one may still be lower. They rest partly on a stored DFT result in VASP's r²SCAN, shifted by a fit to the scale of our DFT code's r²SCAN, and partly on a structure that a learned potential relaxed, and DFT didn't.", "The ground state's bands, in r²SCAN, touch or overlap only slightly, and that functional can close a real gap."]}, "run_times": {"this_property": ["Our DFT code, r²SCAN single point with band energies, 26 runs (12 atoms, 98 k-points): from 8 s (bands at 70 k-points) to 73 s (bands at 1,681 k-points) on 16 vCPUs (AMD EPYC), summing to 17 min.", "BoltzTraP2, band interpolation and Boltzmann transport, 5 runs (12 atoms, 4 bands): from 5 s (70 irreducible k-points) to 32 s (2,754 irreducible k-points) on 4 vCPUs (AMD EPYC), summing to 55 s.", "BoltzTraP2, band interpolation and Boltzmann transport, 2 runs (12 atoms, 4 bands): 2.6 min (7,350 irreducible k-points) and 14 min (15,136 irreducible k-points) on 32 vCPUs.", "Together these used 13 vCPU-hours."]}}